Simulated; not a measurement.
{"formula": "TiSb3(PO4)6", "space_group": "R3", "property": "band gap", "method": {"name": "HSE06, without phonons or spin–orbit coupling, but for the values that name the coupling", "program": "dft", "known_error": "We have no test on such magnets, and in our tests on 44 magnetic insulators of 3d metals HSE06 missed the measured gap by 0.7 eV on average."}, "notes": ["Whether the gap is direct is judged in the zone of the magnetic cell, which is twice as large as the crystal's primitive cell and folds its bands.", "That is with the moments along c, and is only an estimate, since a magnet's band edges may be other states in the two methods.", "The remaining notes are on the crystal's structure and ground state.", "r²SCAN+U can choose the wrong magnetic order, or give one to a crystal that really has none."], "caution": "The crystal's structure or ground state is in some doubt; see the notes after the results.", "structure": {"cell": {"a": 8.339, "c": 22.813}, "sites": [["Ti", "3a", 0, 0, 0.0012], ["Sb", "3a", 0, 0, 0.2055], ["Sb", "3a", 0, 0, 0.5085], ["Sb", "3a", 0, 0, 0.7164], ["P", "9b", 0.0073, 0.2916, 0.1084], ["P", "9b", 0.0007, 0.7107, 0.607], ["O", "9b", -0.0446, 0.1735, 0.7713], ["O", "9b", 0.0162, 0.2001, 0.052], ["O", "9b", 0.0732, 0.8563, 0.2543], ["O", "9b", 0.0838, 0.8623, 0.5584], ["O", "9b", 0.1887, 0.4448, 0.8246], ["O", "9b", 0.1529, 0.7053, 0.3299], ["O", "9b", 0.1396, 0.6471, 0.6172], ["O", "9b", 0.2067, 0.4445, 0.1255]], "relaxed_in": "r²SCAN+U (U = 1.4 eV on Ti)", "starting_structure": "a calculated one from the Materials Project"}, "values": {"band_gap_eV": 1.24, "gap_type": "indirect", "least_direct_gap_eV": 1.38, "band_gap_with_spin_orbit_eV": 1.24, "sizes_of_the_largest_moments_within_atomic_spheres_μB": {"Sb": 0.2}}, "ground_state": {"method": "r²SCAN+U", "program": "dft", "energy_above_hull_meV_per_atom": 20, "band_gap_eV": 0.47, "band_gap_with_spin_orbit_eV": 0.47, "magnetic_order": "antiferromagnetic", "kind_of_order_is_decided_in_this_method": false}, "notes_on_the_results": {"notes": ["Spin–orbit coupling doesn't change the gap in r²SCAN+U on this structure, and so is taken not to change HSE06's.", "The remaining notes are on the crystal's structure and ground state.", "The crystal's relaxation moved far from the starting structure.", "Started from a learned potential's guess instead, DFT relaxes the crystal into another form, with space group R3 and 13.22 Å³ per atom, which is 4 meV per atom lower."]}, "run_times": {"this_property": ["HSE06 single point with band energies (68 atoms, 4 k-points, bands at 4 k-points, spin-polarised): 1.8 min on 32 vCPUs (AMD EPYC)."]}}